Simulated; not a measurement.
{"formula": "Rh4Pt4Sb", "space_group": "I4/mmm", "property": "orbital make-up of the electronic states", "method": {"name": "r²SCAN, with Löwdin's projections of the states", "program": "our DFT code", "known_error": "In our tests on 61 crystals, our DFT code and VASP agreed within 0.05 eV on a centre and 1 point on a share nine times in ten, but another choice of orbitals often changes a share by 10 to 60% of itself, and typically moves a centre by 0.1 eV, or by 0.3 for an early metal's d and 0.7 for a metal's p."}, "notes": ["Our DFT code projects the states on free atoms' orbitals, made orthogonal by Löwdin's method, and our own script averages over energy, so counts and shares are approximate.", "A shell's centre is the mean energy of the middle 80% of its filled states, over all its element's atoms, and its marks are the means around their 10% and 90% points. Its count includes its share of the bonds, so a formally empty shell has one too.", "Energies are from the Fermi level, and states are counted down to −12 eV, or −17 for Sb 5s and Sb 5p. A shell may have gaps between its marks, so its centre is a mean and needn't be a level. Weight in a distant band can pull a mark far out, and the centre too.", "Densities of states are of both spins, and are converged to about 5%, except beside narrow peaks and in dips. Those at the Fermi level are averaged over about 0.1 eV, so beside a steep edge they take in its tail.", "The rest of the states lies in shells that aren't named, such as most elements' outer s, or in no orbital, as between the atoms. Most metals' empty p shells aren't projected on, so their neighbours' counts and shares take in part of that weight.", "These states are calculated without spin–orbit coupling, which would split Pt 5d and Sb 5p."], "values": {"filled_shells": {"Rh 4d": {"electrons_per_atom": 8.3, "centre_eV": -2.64, "lower_mark_eV": -5.5, "upper_mark_eV": -0.5}, "Pt 5d": {"electrons_per_atom": 8.9, "centre_eV": -3.62, "lower_mark_eV": -6.0, "upper_mark_eV": -1.0}, "Sb 5s": {"electrons_per_atom": 1.4, "centre_eV": -11.24, "lower_mark_eV": -12.1, "upper_mark_eV": -4.9}, "Sb 5p": {"electrons_per_atom": 3.1, "centre_eV": -5.64, "lower_mark_eV": -7.3, "upper_mark_eV": -2.3}}, "states_at_the_fermi_level_per_eV_per_atom": 0.96, "mean_states_per_eV_per_atom_in_ranges_from_the_fermi_level": {"−1.5 to 0 eV": 1.24, "−0.3 to 0 eV": 1.07, "0 to 0.3 eV": 1.08, "0 to 1.5 eV": 0.64}, "shares_at_the_fermi_level_percent": {"Rh 4d": 62, "Pt 5d": 30, "Sb 5p": 1, "Sb 5s": 1, "the rest": 6}, "states_at_the_fermi_level_per_eV_per_atom_of_its_element": {"Rh 4d": 1.33, "Pt 5d": 0.66, "Sb 5s": 0.092, "Sb 5p": 0.12}}, "structure": {"cell": {"a": 8.328, "c": 3.894}, "sites": [["Rh", "8h", 0.3352, 0.3352, 0], ["Pt", "8i", 0.3315, 0, 0], ["Sb", "2a", 0, 0, 0]], "relaxed_in": "r²SCAN", "starting_structure": "a calculated one from the Alexandria database"}, "ground_state": {"method": "r²SCAN", "program": "our DFT code", "energy_above_hull_meV_per_atom": 37, "magnetic_order": "none"}, "notes_on_the_results": {"notes": ["Within 1.5 eV of the Fermi level the density of states, per eV and atom and averaged over about 0.1 eV, is highest (1.52) at −0.60 eV. Within 1.5 eV of the Fermi level it is lowest (0.29) at +1.30 eV."]}, "run_times": {"this_property": ["Our DFT code, r²SCAN single point with density of states (9 atoms, 10×10×10 k-mesh, 19×19×19 k-mesh for the density of states): 33 s on 16 vCPUs (AMD EPYC)."]}}